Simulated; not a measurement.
{"formula": "Cd2UWO8", "space_group": "Cmmm", "property": "band gap", "method": {"name": "HSE06, without phonons or spin–orbit coupling, but for the values that name the coupling", "program": "dft", "known_error": "In our three tests on gaps that end in an empty f level, HSE06 without spin–orbit coupling lay 0 to 1.1 eV above the measured optical gap."}, "notes": ["HSE06's band edges were sought on its k-mesh, at points where the ground state's bands lie at or near their edges, and where its own levels pointed to a narrower gap. So a place that symmetry doesn't fix is usually taken from those bands, and is only rough.", "The change that spin–orbit coupling makes to the gap is from HSE06 made self-consistent with it.", "Coordinates of k are in the reciprocal axes of the conventional cell."], "values": {"band_gap_eV": 3.32, "gap_type": "indirect", "valence_top_at": "near k = (0, 0, 0.15)", "conduction_bottom_at": "zone-boundary point k = (0, 1, 0.5)", "least_direct_gap_eV": 3.48, "least_direct_gap_at": "near k = (0.54, 0.02, 0)", "band_gap_with_spin_orbit_eV": 3.15, "least_direct_gap_with_spin_orbit_eV": 3.25}, "structure": {"cell": {"a": 6.883, "b": 7.173, "c": 6.566}, "sites": [["Cd", "4k", 0, 0, 0.2632], ["U", "2b", 0.5, 0, 0], ["W", "2c", 0.5, 0, 0.5], ["O", "4g", 0.2194, 0, 0], ["O", "4h", 0.2294, 0, 0.5], ["O", "8n", 0, 0.3242, 0.2713]], "relaxed_in": "r²SCAN", "starting_structure": "a calculated one from the Alexandria database"}, "ground_state": {"method": "r²SCAN", "program": "dft", "energy_above_hull_meV_per_atom": 64, "band_gap_eV": 1.84, "band_gap_with_spin_orbit_eV": 1.64, "magnetic_order": "none"}, "run_times": {"this_property": ["HSE06 single point with band energies, 2 runs (12 atoms): 27 s (32 k-points, bands at 2 k-points) and 58 s (64 k-points, bands at 3 k-points) on 16 vCPUs (Intel Xeon).", "HSE06+SOC single point with band energies (12 atoms, 32 k-points, bands at 2 k-points): 3.5 min on 16 vCPUs (Intel Xeon).", "Together these used 78 vCPU-minutes."]}}